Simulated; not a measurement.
{"formula": "CaW2O2(PO4)2", "space_group": "Fddd", "property": "a calculation that gave no result", "of": {"calculation": "magnetocrystalline anisotropy", "settings": {"functional": "r2SCAN", "self-consistent": false}}, "method": {"name": "magnetocrystalline anisotropy, for the crystal as relaxed in r²SCAN+U (U = 3 eV on W)", "program": "dft"}, "notes": ["The remaining notes are on the crystal's structure and ground state.", "The gap in r²SCAN+U may be too narrow, but a U on Mo or W can also open a gap in a crystal that is really a metal.", "The magnetic orders were compared without spin–orbit coupling, which is strong on W, and can change which is lowest.", "r²SCAN+U can choose the wrong magnetic order, or give one to a crystal that really has none."], "caution": "The crystal's structure or ground state is in some doubt; see the notes after the results.", "structure": {"origin_choice": 2, "cell": {"a": 7.49, "b": 12.146, "c": 15.817}, "sites": [["Ca", "8a", 0.125, 0.125, 0.125], ["W", "16d", 0.5, 0.5, 0.5], ["P", "16g", 0.125, 0.125, 0.3289], ["O", "16g", 0.125, 0.125, 0.5403], ["O", "32h", 0.0358, 0.3617, 0.5197], ["O", "32h", 0.1012, 0.0222, 0.8643]], "relaxed_in": "r²SCAN+U (U = 3 eV on W)", "starting_structure": "a calculated one from the Alexandria database"}, "ground_state": {"method": "r²SCAN+U", "program": "dft", "energy_above_hull_meV_per_atom": 34, "magnetic_order": "antiferromagnetic"}, "notes_on_the_results": {"notes": ["The anisotropy is not settled, since the spins' response to spin–orbit coupling could not be solved in second variation. Self-consistent runs, which don't need that response, weren't made.", "The remaining notes are on the crystal's structure and ground state.", "The lowest calculated mixture of competing phases rests on the fitted energy of W, with which that metal's compounds are usually off by 0.1 eV for each of its atoms, and seldom by over 0.3. Alloys and other metal-rich compounds of W are left out in r²SCAN+U, and one of them might lower the mixture."]}, "run_times": {"this_calculation": ["r²SCAN single point with force-theorem magnetic anisotropy, stopped by an error (30 atoms, 45 k-points, spin-polarised): 81 s on 16 vCPUs (AMD EPYC).", "r²SCAN single point (30 atoms, 45 k-points, spin-polarised): 55 s on 16 vCPUs (AMD EPYC).", "pymatgen, Ewald sums of magnetic dipoles: 2 s on 4 vCPUs (AMD EPYC).", "Together these used 36 vCPU-minutes."]}}